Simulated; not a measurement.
{"subject": "a clean grain boundary", "material": "Cu (fcc)", "boundary": "Σ21 (111) twist boundary", "method": "Plane-wave PAW DFT in our DFT code, at 0 K, without vibrations or spin–orbit coupling. The cell is a periodic bicrystal of 84 atoms, with two equivalent boundaries about 13 Å apart. r²SCAN relaxed its atoms (to 0.01 eV/Å, from a shaken start in place of the program's test for saddles) and its third vector, with the other two held at r²SCAN's bulk lattice. The boundary's energy is the bicrystal's excess over the perfect crystal, on the same k-points in the plane. The work of separation is the energy to part one boundary into two faces in the same repeat, so it has no plastic work and no larger reconstruction. The faces are as the cut leaves them, and may keep part of the boundary. r²SCAN relaxed the faces on a coarser mesh, and their energy is on the bicrystal's. The values in PBEsol and RPBE are single points on r²SCAN's structures, scaled evenly to each method's own bulk volume. The bicrystal's mesh has 96 k-points, a Gaussian smearing of 0.15 eV is extrapolated to none, and the smooth cutoff's middle is 450 eV in r²SCAN, 450 eV in PBEsol and 450 eV in RPBE. The search for lower electronic states was on for these energies.", "search": "Potentials only proposed the structures. 1,524 trials, many with annealing, varied the grains' slide and the boundary's number of atoms, in repeats of up to 2 coincidence cells. Most ran on the learned potential NEP89, and the learned potential PET-MAD ranked the best. The first two searches, which were independent, ended on the same energy. r²SCAN relaxed 4 candidates, and this is the lowest that ended soundly, or the simplest within 0.003 J/m² plus 0.7% of it. The cut is the weakest that the potential found among 94 flat and wavy ones.", "lab_check": "This sort missed its lab check, of clean boundaries in metals. The median of three of our higher-energy boundaries stood for a polycrystal. The energies were measured hot, and ours are at 0 K. Works of separation are unchecked.", "our_tests": "These are of samples from all our crystals. Of 62 boundaries searched again, about three times as long and from other seeds, 4 fell by 3 to 5% in energy and no other by over 1%. In 30, grains 1.7 times as thick changed the energy by 1.3% on average (at most 6.5%), and the excess volume by 0.03 Å (10% of its mean). Relaxing 13 again, with no symmetry and the program's own tolerances and test for saddles, left 12 within 0.5%, while one grain of the other transformed. On six, VASP's r²SCAN was within 3% of our DFT code's in the work of separation, and in the energy within 4%, or 0.003 J/m² for a twin of 0.02.", "geometry": {"disorientation_deg": 21.8, "lower_grain's_directions": {"x": "[5-4-1]", "y": "[12-3]"}, "r²SCAN_lattice_constants_A": [3.576, 3.576, 3.576], "in_series": ["twist on (111), at 21.8° (the twist angle)"]}, "boundary_energy_J_m2": {"r²SCAN": 0.409, "PBEsol": 0.424, "RPBE": 0.332}, "work_of_separation_J_m2": {"r²SCAN": 2.76, "PBEsol": 2.9, "RPBE": 1.93}, "agreement": "The methods agree on the sign of the boundary's energy, and span 22% of r²SCAN's value. The methods agree on the sign of the work of separation, and span 35% of r²SCAN's value.", "r²SCAN_form": {"about": "A bond joins atoms within 3.05 Å. An atom is disturbed if its nearest shells, of twelve or more atoms, lie, as a root mean square, over a tenth of the shortest bond from their places in either grain. A hole's radius is the distance from its middle to the nearest nucleus. Counts are for one boundary.", "excess_volume_A3_per_A2": 0.12, "repeat_in_coincidence_cells": 1, "repeat's_area_A2": 38.8, "the_boundary's_plane_is": "no mirror or glide plane", "disturbed_atoms_per_nm2": 36.1, "net_bonds_missing_per_nm2": 5.2, "bonds_cut_in_separation_per_nm2": 49.0, "shortest_distances_A": {"bicrystal": {"Cu–Cu": 2.34}, "bulk": {"Cu–Cu": 2.53}}, "roomiest_hole's_radius_A": {"bicrystal": 1.79, "bulk": 1.79}}, "r²SCAN_sites": {"about": "The 7 most disturbed of the boundary's unlike sites, and then the bulk's.", "columns": ["element", "height_over_the_boundary_A", "in_each_repeat", "bonds", "shortest_bond_A", "mean_bond_A", "voronoi_volume_A3", "bader_charge_e"], "rows": [["Cu", 1.16, 2, 10, 2.34, 2.5, 11.9, 0.01], ["Cu", 1.1, 2, 12, 2.37, 2.57, 11.8, 0.0], ["Cu", 1.07, 2, 12, 2.43, 2.56, 11.7, 0.0], ["Cu", 1.06, 2, 12, 2.43, 2.55, 11.7, -0.01], ["Cu", 1.09, 2, 12, 2.38, 2.57, 11.8, 0.0], ["Cu", 1.08, 2, 12, 2.38, 2.56, 11.7, 0.0], ["Cu", 1.06, 2, 12, 2.44, 2.55, 11.6, -0.01], ["Cu", "bulk", null, 12, 2.53, 2.53, 11.4, 0.0]]}, "r²SCAN_other_forms": [{"repeat_in_coincidence_cells": 1, "boundary_energy_J_m2": 0.405, "excess_volume_A3_per_A2": 0.11}, {"repeat_in_coincidence_cells": 1, "boundary_energy_J_m2": 0.437, "excess_volume_A3_per_A2": 0.12}], "r²SCAN_structure": {"about": "The relaxed bicrystal, in Cartesian Å. One boundary lies at z = 12.50, and the other at about 0.", "cell": [[5.793, 3.345, 0.0], [-5.793, 3.345, 0.0], [0.0, -1.463, 25.004]], "atoms": ["Cu -4.01 2.65 1.06", "Cu -2.31 4.56 1.06", "Cu 2.60 3.60 1.07", "Cu 0.20 4.04 1.08", "Cu 5.05 3.10 1.09", "Cu 0.96 1.61 1.10", "Cu -1.52 2.19 1.16", "Cu 0.41 5.50 3.13", "Cu -3.71 4.06 3.15", "Cu 1.24 3.09 3.15", "Cu 3.71 2.63 3.16", "Cu -2.91 1.67 3.16", "Cu -1.23 3.60 3.16", "Cu -0.42 1.19 3.17", "Cu 1.51 4.54 5.21", "Cu 0.69 0.24 5.22", "Cu -0.96 5.02 5.22", "Cu 2.34 2.15 5.22", "Cu -2.62 3.11 5.22", "Cu -0.14 2.63 5.22", "Cu 4.00 4.06 5.22", "Cu -4.00 2.63 7.28", "Cu 0.14 4.06 7.28", "Cu 2.62 3.58 7.28", "Cu -2.34 4.54 7.28", "Cu 0.96 1.67 7.28", "Cu 5.10 3.11 7.29", "Cu -1.51 2.15 7.29", "Cu 0.42 5.50 9.33", "Cu 1.23 3.09 9.34", "Cu -2.88 1.67 9.35", "Cu 2.08 0.71 9.35", "Cu -1.24 3.59 9.35", "Cu 3.71 2.63 9.35", "Cu -0.41 1.19 9.37", "Cu 1.52 4.50 11.34", "Cu -0.96 5.08 11.40", "Cu 0.75 0.25 11.41", "Cu -0.20 2.65 11.43", "Cu -2.60 3.09 11.43", "Cu 2.31 2.13 11.44", "Cu -1.79 0.69 11.45", "Cu -1.79 1.92 13.56", "Cu -3.48 3.83 13.57", "Cu 3.19 2.87 13.57", "Cu -0.20 -0.04 13.58", "Cu 0.75 2.37 13.59", "Cu -0.96 4.22 13.60", "Cu 1.52 4.80 13.66", "Cu -0.41 1.42 15.64", "Cu -2.08 3.32 15.65", "Cu 4.55 2.36 15.65", "Cu 2.08 1.90 15.66", "Cu -2.88 0.94 15.66", "Cu -4.56 2.87 15.67", "Cu 0.42 3.80 15.67", "Cu -1.51 0.46 17.71", "Cu -0.69 2.85 17.72", "Cu 0.96 0.95 17.72", "Cu 3.45 1.42 17.72", "Cu -3.18 2.37 17.72", "Cu 0.14 5.24 17.73", "Cu 1.80 3.33 17.73", "Cu -1.80 1.89 19.78", "Cu -0.14 -0.01 19.78", "Cu 3.18 2.85 19.78", "Cu 2.34 0.47 19.79", "Cu -0.96 4.28 19.79", "Cu 0.69 2.38 19.79", "Cu -4.28 1.42 19.79", "Cu -0.42 1.42 21.84", "Cu 4.56 2.36 21.84", "Cu -2.91 0.94 21.85", "Cu -2.08 3.32 21.85", "Cu 1.24 -0.48 21.85", "Cu 2.08 1.90 21.86", "Cu 0.41 3.80 21.87", "Cu -1.52 0.42 23.84", "Cu 0.96 1.01 23.90", "Cu -0.75 2.86 23.92", "Cu -5.60 1.92 23.93", "Cu -3.19 2.35 23.93", "Cu 3.48 1.39 23.94", "Cu 1.79 3.30 23.95"]}, "run_times": ["search for the boundary's low forms, on the learned potential NEP89 (in LAMMPS) and the learned potential PET-MAD, 2 runs: 552 to 936 s each on 16 vCPUs (AMD EPYC).", "r²SCAN relaxation of the bulk, in our DFT code (1 atoms): 13 s on 16 vCPUs (AMD EPYC).", "r²SCAN relaxation of one form of the boundary, with single points of it and of the perfect crystal, in our DFT code, 4 runs (84 to 91 atoms): 396 to 838 s each on 16 vCPUs (AMD EPYC).", "r²SCAN single points of the bicrystal and the perfect crystal, in our DFT code, 2 runs (84 atoms): 1,495 to 1,537 s each on 16 vCPUs (AMD EPYC).", "search for the weakest cut, on the learned potential PET-MAD (84 atoms): 78 s on 16 vCPUs (AMD EPYC).", "r²SCAN relaxation and single point of the cleaved cell, in our DFT code (84 atoms): 1,438 s on 16 vCPUs (AMD EPYC).", "PBEsol relaxation of the bulk, in our DFT code (1 atoms): 12 s on 16 vCPUs (AMD EPYC).", "PBEsol single points of the bicrystal and the perfect crystal, in our DFT code (84 atoms): 563 s on 16 vCPUs (AMD EPYC).", "PBEsol single point of the cleaved cell, in our DFT code (84 atoms): 763 s on 16 vCPUs (AMD EPYC).", "RPBE relaxation of the bulk, in our DFT code (1 atoms): 13 s on 16 vCPUs (AMD EPYC).", "RPBE single points of the bicrystal and the perfect crystal, in our DFT code (84 atoms): 708 s on 16 vCPUs (AMD EPYC).", "RPBE single point of the cleaved cell, in our DFT code (84 atoms): 806 s on 16 vCPUs (AMD EPYC).", "r²SCAN single points of the bicrystal and the perfect crystal, in our DFT code, in which at least one calculation stopped for want of memory: 2,068 s on 16 vCPUs (AMD EPYC).", "r²SCAN single points of the bicrystal and the perfect crystal, in our DFT code (91 atoms): 1,602 s on 32 vCPUs (AMD EPYC)."]}